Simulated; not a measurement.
{"formula": "Cs2ThCl8", "space_group": "C2/m", "property": "relaxed structure and formation energy", "method": {"name": "r²SCAN+rVV10", "program": "our DFT code"}, "notes": ["The values with spin–orbit coupling rest on a further run, with no atom moved. All the others leave it out. In our tests on ThN and ThTe, the coupling raised the formation energy by 0.01 eV per atom in our DFT code, but by 0.06 and 0.03 in VASP.", "The hull is built from a list of measured and predicted phases of these elements, in the same method. Most of those were relaxed by a learned potential and then loosely by DFT, which in a few left the potential's cell as it was.", "In our tests the cohesive energies of Th to Cm missed by up to 1 eV per atom.", "A label such as Cl1 counts that element's sites, in the structure's order.", "The formation energy is relative to bcc Cs, fcc Th and Cl₂ molecules.", "Thorium has no stable isotope, so this crystal is radioactive.", "The gap of a halide in r²SCAN+rVV10 is typically 25 to 35% too narrow, by our tests."], "caution": "Some of these results are doubtful; see the notes after them.", "values": {"formation_energy_eV_per_atom": -2.074, "energy_above_hull_meV_per_atom": 67, "cohesive_energy_eV_per_atom": 3.75, "band_gap_eV": 3.25, "gap_is_direct": true, "least_direct_gap_eV": 3.25, "density_g_per_cm3": 3.37, "volume_Å3_per_atom": 35.02, "magnetic_order": "none", "formation_energy_with_spin_orbit_eV_per_atom": -2.075, "band_gap_with_spin_orbit_eV": 3.24, "least_direct_gap_with_spin_orbit_eV": 3.24, "dimensions_of_bonding": 3, "is_polar": false, "nearest_neighbours_Å": {"Cl–Cl": 2.06, "Th–Cl": 2.68, "Cs–Cl": 3.36}, "neighbours": {"Cs": "9 Cl at 3.36 to 3.90 Å", "Th": "6 Cl (2 at 2.68 and 4 at 2.70 Å) [ThCl₆ octahedron, angles 83 to 97°]", "Cl1": "1 Th at 2.68 Å and 1 Cs at 3.36 Å", "Cl2": "1 Cl at 2.06 Å and 2 Cs at 3.55 Å", "Cl3": "1 Th at 2.70 Å and 3 Cs (1 at 3.53, 1 at 3.58 and 1 at 3.90 Å)"}, "lowest_mixture_of_other_formulas": [{"formula": "Cs2ThCl6", "space_group": "Cmcm", "share_of_atoms": 0.818, "formation_energy_eV_per_atom": -2.572, "structure_is_from": "our own calculations"}, {"formula": "Cl2", "space_group": "Cmce", "share_of_atoms": 0.182, "formation_energy_eV_per_atom": -0.207, "structure_is_from": "the Materials Project"}], "energy_above_that_mixture_meV_per_atom": 67}, "structure": {"cell": {"a": 10.291, "b": 9.297, "c": 8.716, "beta": 112.5}, "sites": [["Cs", "4i", 0.2285, 0, 0.6305], ["Th", "2a", 0, 0, 0], ["Cl", "4i", 0.2701, 0, 0.0322], ["Cl", "4i", 0.4298, 0, 0.3782], ["Cl", "8j", 0.0561, 0.1916, 0.2499]], "relaxed_in": "r²SCAN+rVV10", "before_relaxation": {"source": "a calculated one from the Alexandria database", "space_group": "C2/m", "cell": {"a": 13.509, "b": 9.839, "c": 8.226, "beta": 119.69}, "sites": [["Cs", "4i", 0.2748, 0, 0.6668], ["Th", "2a", 0, 0, 0], ["Cl", "4i", 0.2058, 0, 0.0197], ["Cl", "4i", 0.4232, 0, 0.3779], ["Cl", "8j", 0.0768, 0.1906, 0.2712]]}}, "notes_on_the_results": {"notes": ["DFT reaches this structure both by itself and after a learned potential has taken the relaxation's first steps. No distortion of lower symmetry was looked for, except any that an order of spins or orbitals brings, so the crystal may be unstable against one.", "The crystal's relaxation moved far from the starting structure.", "Another structure of this formula, one from Alexandria in space group C2/m too, is level with the crystal, and has nearly the same volume.", "No moments survive from a start with parallel spins.", "The band gap is direct, at the zone-boundary point k = (0, 0, 0.5). Here k is in the reciprocal axes of the conventional cell."], "on_the_method": {"known_error": "On compounds with a large volume per atom in our tests, it missed measured formation enthalpies by 0.06 eV per atom and volumes by 1.7% on average. Its competing phases and elements may have used any of our builds. Put on one zero, their energies agreed within 0.13 meV per atom in nine of ten, but about one magnetic run in fifty ended in another state."}}, "run_times": {"relaxation_and_ground_state": ["The learned potential PET-MAD, first guess at the structure, which DFT may not use (11 atoms): 12 s on 4 vCPUs (Intel Xeon).", "Our DFT code, r²SCAN+rVV10 single point, 3 runs (11 atoms): from 13 s (18 k-points) to 32 s (32 k-points, spin-polarised) on 4 vCPUs (Intel Xeon), summing to 68 s.", "Our DFT code, r²SCAN+rVV10 relaxation, 3 runs (11 atoms): from 9 s (96 k-points, 2 steps) to 19 s (32 k-points, 8 steps) on 16 vCPUs (Intel Xeon), summing to 45 s.", "Our DFT code, r²SCAN+rVV10 relaxation (11 atoms, 18 k-points, 2 steps): 13 s on 4 vCPUs (Intel Xeon).", "Our DFT code, r²SCAN+rVV10 single point with band energies, 2 runs (11 atoms, 32 k-points): 16 s (bands at 51 k-points) and 21 s (bands at 74 k-points) on 16 vCPUs (Intel Xeon).", "Our DFT code, r²SCAN+rVV10+SOC single point with band energies (11 atoms, 18 k-points, bands at 11 k-points): 8 s on 16 vCPUs (AMD EPYC).", "Together these used 30 vCPU-minutes."]}}